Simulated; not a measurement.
{"formula": "Cs2SnP2Se6", "space_group": "P2_1/c", "property": "spin–orbit splittings at the band edges", "method": {"name": "r²SCAN with spin–orbit coupling", "program": "dft", "known_error": "In our tests on 11 semiconductors with no atom heavier than tellurium, r²SCAN's split-off energies were typically 5% under the measured ones (in Carrier and Wei, arXiv:cond-mat/0403409), while its gaps are usually too narrow, and its spin splittings have had only one test against measurement (Sakano et al., arXiv:1205.3005)."}, "notes": ["The bands, and so the gap, were made self-consistent with spin–orbit coupling, with no atom moved.", "The crystal has an inversion, which with time reversal keeps every level twofold, so no band's spins are split.", "Coordinates of k are in the reciprocal axes of the conventional cell.", "The remaining notes are on the crystal's structure and ground state.", "The gap in r²SCAN+rVV10 is typically 20 to 30% too narrow, by our tests."], "values": {"r²SCAN_gap_without_the_coupling_eV": 2.23, "r²SCAN_gap_with_the_coupling_eV": 2.21, "valence_top_at": "near k = (0, 0, 0.17)", "conduction_bottom_at": "Γ", "valence_spin_splitting_meV": 0, "valence_spin_splitting_coefficient_α_eV_Å": 0, "conduction_spin_splitting_meV": 0, "conduction_spin_splitting_coefficient_α_eV_Å": 0}, "measured": ["Measured: band gap 2.06 eV (monoclinic)."], "structure": {"cell": {"a": 10.08, "b": 12.77, "c": 11.274, "beta": 94.26}, "sites": [["Cs", "4e", 0.1093, 0.1628, 0.1012], ["Cs", "4e", 0.3426, 0.6549, 0.8418], ["Sn", "4e", 0.2871, 0.0254, 0.7242], ["P", "4e", 0.0165, 0.0408, 0.4125], ["P", "4e", 0.4684, 0.5797, 0.4648], ["Se", "4e", -0.0038, 0.582, 0.7743], ["Se", "4e", 0.1532, 0.65, 0.1138], ["Se", "4e", 0.2073, 0.1163, 0.4279], ["Se", "4e", 0.2484, 0.564, 0.4421], ["Se", "4e", 0.4621, 0.1976, 0.91], ["Se", "4e", 0.4559, 0.0946, 0.2106]], "relaxed_in": "r²SCAN+rVV10", "starting_structure": "a measured one from the Crystallography Open Database"}, "ground_state": {"method": "r²SCAN+rVV10", "program": "dft", "energy_above_hull_meV_per_atom": 0, "magnetic_order": "none"}, "notes_on_the_results": {"notes": ["Without the coupling, neither edge is a threefold level that lies clear of the other bands, so no split-off energy is given."]}, "run_times": {"this_property": ["r²SCAN single point, 2 runs (44 atoms): 10 s (8 k-points) and 33 s (36 k-points) on 16 vCPUs (AMD EPYC).", "r²SCAN single point with band energies, 3 runs (44 atoms, 8 k-points): from 29 s to 43 s (both of those: bands at 20 k-points) on 16 vCPUs (AMD EPYC), summing to 1.9 min.", "r²SCAN+SOC single point with band energies (44 atoms, 8 k-points, with a search for the band edges over many further k-points): 74 s on 16 vCPUs (AMD EPYC).", "Together these used 62 vCPU-minutes."]}}